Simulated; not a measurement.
{"what": "Modifying a surface, as before an etch: added HBr, on bare α-Al₂O₃(1-102)", "coverage": "5 HBr molecules in the cell, which is 4.1 per nm², or 1 for each (1×1) cell of the unreconstructed face", "series": "The coverage changes, through 1, 2, 5, 8, 10 and 15 in the cell.", "method": "Plane-wave PAW DFT in our DFT code, with a smooth cutoff centred on 570 eV, a Γ-centred 2×2 mesh, a dipole correction, and Gaussian smearing of 0.02 eV, extrapolated to zero. Slabs and gases were relaxed in r²SCAN+rVV10. RPBE, rev-vdW-DF2 and HSE06 are single points on the r²SCAN+rVV10 structures and lattice, and of those only rev-vdW-DF2 has dispersion. The cell keeps the untreated lattice, so a modified layer can be strained. Energies have no zero-point, thermal or spin–orbit terms, and none is a barrier. Each slab's energy had a search for lower electronic states, spin-polarised ones included (a lighter one in HSE06). Each gas is the lowest of a few shapes, in each functional's own lowest spin, which needn't be the measured ground state.", "starting_surface": "Al₆₀O₉₀, over 121.7 Å². The slab was cut from the bulk crystal, with 3 layers of five planes, of which the lowest is held. Its back is bare and relaxed.", "search": "Basin hopping with short anneals, on the learned potentials PET-MAD-XS and PET-MAD-S (1.6), which have no spin, tried 16,074 structures, with the added atoms on the surface, in its bonds and beneath it. The lowest structures with other added elements were also tried here, first on a learned potential. The surface's own atoms could move, but none was added or lost. A structure didn't count if a molecule had come off (but for a hydride that hydrogen bonds hold), if two like added atoms had bonded, if one lay among the held atoms, or if it stood over 6 Å above the starting top. DFT calculated 16 of them and relaxed 7, with PET-MAD-S choosing the optimiser's steps. The lowest in this cell needn't be the real surface's form, nor one that it can reach.", "known_errors": "This surface's values haven't been checked against measurements. On elemental metals, r²SCAN+rVV10 overbound 14 measured adatoms by a mean 12% of their bonds (0.41 eV), and RPBE erred by 5%. Against nine measured enthalpies of reactions among main-group gases, the bare electronic energies were off by a mean 2% (0.16 eV) in r²SCAN+rVV10, 8% in RPBE, 5% in rev-vdW-DF2 and 2% in HSE06. Against four of tungsten's fluorides, which also lack spin–orbit coupling, r²SCAN+rVV10 overbound by a mean 7% (0.9 eV). Removal energies haven't been checked against measurements, and aren't etch rates. They can jump by several eV between coverages, with how well the hole heals. Of about 1,600 whose remaining atoms another calculation also reached, a fifth were over 10% lower with the rest in its lowest known form. RPBE's removal energies can be far below the others'. In one test each on Si, TiN and HfO₂, relaxing the slabs in RPBE at its own volume raised them by 1, 5 and 19% (up to 0.65 eV), which closed under a fifth of that difference. A second search, twice as hard and from another seed, ended over 0.05 eV a cell above or below the first in 3 of 78 plain overlayers, and in 33 of 76 rebuilt layers. Those 33 differed by a median 3% of the mean reaction energy (0.04 eV), and four by over 10%. On the same structures and one k-point, VASP differed from our DFT code by a mean 0.7% in both 173 reaction energies (0.01 eV) and 100 removal energies (0.03 eV).", "lowest_structure_in_r²SCAN+rVV10": "The added atoms lie on the surface, and break none of its back bonds. Still whole: 0 of the 5 HBr.", "reaction_energies_eV (negative is downhill)": [{"reaction": "HBr(g) → HBr(surface, split or whole)", "mean_from_the_starting_surface": {"r²SCAN+rVV10": -2.05, "RPBE": -1.33, "rev-vdW-DF2": -1.85, "HSE06": -1.71}, "methods_on_its_sign": "they agree", "mean_from_2_to_5_in_the_cell": {"r²SCAN+rVV10": -2.03, "RPBE": -1.28, "rev-vdW-DF2": -1.83, "HSE06": -1.68}}], "taking_off_an_atom": {"about": "The energy to take one atom of the surface into the gas, alone or with ligands from within 5 Å. PET-MAD-S ranked up to 12 unlike atoms that have enough within that reach, mostly with only their own and the nearest others, and DFT relaxed what the easiest of those left behind. That had no further search, so each value is an upper bound on its reaction's energy in this cell. A lone atom was taken from a modified site. Bonds and moves are net changes, since a like atom can drop into the hole. Only these products were tried.", "from_this_surface": [{"leaves_as": "AlBr₃(g)", "its_unpaired_electrons_in_r²SCAN+rVV10": 0, "energy_eV": {"r²SCAN+rVV10": 6.46, "RPBE": 4.14, "rev-vdW-DF2": 5.97, "HSE06": 5.29}, "methods_on_the_sign": "they agree", "bonds_cut": {"Al–O": 5, "Al–Br": 3}, "net_bonds_gained_by_the_rest": {"Al–O": -1}, "its_ligands": "It had none of its 3 ligands, and took 3 from other atoms.", "atoms_tried": 1, "largest_move_of_the_rest_Å": 1.61}, {"leaves_as": "H₂O(g)", "its_unpaired_electrons_in_r²SCAN+rVV10": 0, "energy_eV": {"r²SCAN+rVV10": 3.35, "RPBE": 2.37, "rev-vdW-DF2": 3.05, "HSE06": 2.95}, "methods_on_the_sign": "they agree", "bonds_cut": {"Al–O": 3, "O–H": 1}, "net_bonds_gained_by_the_rest": {"Al–Br": 1}, "its_ligands": "It had 1 of its 2 ligands, and took 1 from other atoms.", "atoms_tried": 4, "largest_move_of_the_rest_Å": 2.52}]}, "the_modified_layer": {"about": "All in r²SCAN+rVV10, as means over each group. For the surface's own atoms, two numbers are the values before and after the modification. Bonds are judged by distance. A back bond joins two of the starting surface's atoms, other than H and terminal groups, and counts as broken once it's 25% longer or another atom has gone into it. ICOHP (more negative for a stronger covalent bond, and not a bond energy) and the bond order ICOBI come from our DFT code's own, still provisional projection, and compare only between bonds of the same elements. Bader's charges are left out where their basins are in doubt. Löwdin's depend on the projection, and show only trends.", "added_atoms": [{"atoms": "5 Br, bonded to 1 Al", "height_over_those_Å": 2.2, "Bader_charge_e": -0.76, "Löwdin_charge_e": -0.27, "Br–Al": {"length_Å": 2.382, "ICOHP_eV": -5.8, "ICOBI": 0.71}}, {"atoms": "5 H, bonded to 1 O", "height_over_those_Å": 0.77, "Bader_charge_e": 0.61, "Löwdin_charge_e": 0.37, "H–O": {"length_Å": 0.998, "ICOHP_eV": -8.42, "ICOBI": 0.68}}], "lowest_and_highest_added_atom_over_the_starting_top_Å": [0.83, 2.04], "mean_distance_to_the_nearest_like_added_atom_Å": {"Br": 4.75, "H": 4.75}, "the_surface's_atoms": [{"atoms": "5 Al, bonded to 1 Br of the added atoms", "rise_Å": 0.25, "Bader_charge_e": [2.58, 2.57], "change_of_Löwdin_charge_e": -0.21, "back_bonds_an_atom": {"before": 5.0, "kept": 5.0}, "kept_back_bonds": {"to": "O", "length_Å": [1.869, 1.948], "ICOHP_eV": [-5.0, -4.2], "ICOBI": [0.459, 0.373]}}, {"atoms": "5 O, bonded to 1 H of the added atoms", "rise_Å": 0.06, "Bader_charge_e": [-1.7, -1.55], "change_of_Löwdin_charge_e": 0.16, "back_bonds_an_atom": {"before": 3.0, "kept": 3.0}, "kept_back_bonds": {"to": "Al", "length_Å": [1.845, 1.951], "ICOHP_eV": [-5.51, -4.11], "ICOBI": [0.502, 0.351]}}], "broken_back_bonds_in_the_cell": 0}, "levels_eV": {"about": "The edges are the highest filled and lowest empty levels on the mesh, from the vacuum over the top face. The whole slab's are often states of its untreated back, so the upper half's take only levels with a third or more of their weight above about the starting slab's middle, and can jump by 1 eV or more as a level crosses that share. They are a thin slab's, which may be surface states, and aren't the bulk's ionisation energy or electron affinity.", "edges": {"r²SCAN+rVV10": {"before": {"whole_slab": [-6.56, -1.76], "upper_half": [-6.56, -1.76]}, "after": {"whole_slab": [-7.96, -3.58], "upper_half": [-7.96, -2.83]}}, "HSE06": {"before": {"whole_slab": [-7.35, -1.57], "upper_half": [-7.35, -1.57]}, "after": {"whole_slab": [-8.49, -3.46], "upper_half": [-8.49, -2.58]}}}, "rise_of_the_vacuum_level_over_the_held_atoms'_potential": {"r²SCAN+rVV10": 1.88, "RPBE": 1.85, "rev-vdW-DF2": 1.72, "HSE06": 1.95}}, "other_structures": {"others_that_r²SCAN+rVV10_relaxed_to_within_0.01_to_0.2_eV_a_cell": 0}, "structure": {"about": "Relaxed in r²SCAN+rVV10, in Cartesian Å, and without its 80 deepest atoms.", "cell": [[10.798, 0.0, 0.0], [0.674, 11.272, 0.0], [0.0, 0.0, 28.0]], "added": ["Br 1.55 4.86 13.04", "Br 3.98 9.37 13.04", "Br 9.92 0.35 13.04", "Br 8.16 7.11 13.04", "Br 5.73 2.60 13.04", "H 4.41 3.75 11.83", "H 8.60 1.50 11.83", "H 6.84 8.26 11.83", "H 2.66 10.52 11.83", "H 11.03 6.01 11.82"], "others": ["O 2.38 11.09 11.06", "O 4.13 4.32 11.06", "O 6.56 8.83 11.06", "O 8.32 2.07 11.06", "O 10.75 6.58 11.06", "O 2.20 2.44 10.97", "O 4.63 6.95 10.97", "O 6.39 0.19 10.97", "O 8.82 4.70 10.97", "O 11.25 9.20 10.97", "Al 2.27 4.28 10.84", "Al 4.70 8.79 10.84", "Al 8.88 6.54 10.84", "Al 11.31 11.05 10.84", "Al 6.45 2.03 10.84", "Al 3.14 1.01 10.57", "Al 5.57 5.52 10.57", "Al 8.00 10.03 10.57", "Al 9.76 3.27 10.57", "Al 1.39 7.77 10.57", "O 4.61 10.59 10.07", "O 10.55 1.57 10.07", "O 6.36 3.83 10.07", "O 8.79 8.34 10.07", "O 2.18 6.08 10.07", "O 4.70 1.81 10.03", "O 7.13 6.32 10.03", "O 9.56 10.83 10.03", "O 0.52 4.07 10.03", "O 2.94 8.58 10.03", "Al 1.28 2.39 9.31", "Al 3.71 6.90 9.31", "Al 5.47 0.14 9.31", "Al 7.90 4.65 9.31", "Al 10.32 9.16 9.31", "Al 2.81 10.26 9.24", "Al 4.56 3.49 9.24", "Al 6.99 8.00 9.24", "Al 8.75 1.24 9.24", "Al 0.38 5.75 9.24", "O 6.95 1.38 8.89", "O 2.77 3.64 8.89", "O 5.20 8.15 8.89", "O 9.38 5.89 8.89", "O 1.01 10.40 8.89", "O 2.34 0.90 8.88", "O 4.77 5.41 8.88", "O 7.20 9.92 8.88", "O 8.95 3.16 8.88", "O 0.58 7.67 8.88", "O 4.85 0.54 7.58", "O 7.28 5.05 7.58", "O 9.71 9.56 7.58", "O 0.66 2.80 7.58", "O 3.09 7.31 7.58", "O 3.51 9.99 7.56", "O 5.27 3.23 7.56", "O 7.70 7.73 7.56", "O 9.45 0.97 7.56", "O 1.08 5.48 7.56", "Al 2.17 4.02 7.21", "Al 4.60 8.53 7.21", "Al 6.36 1.77 7.21", "Al 8.79 6.28 7.21", "Al 11.22 10.79 7.21", "Al 3.04 0.64 7.19", "Al 5.47 5.15 7.19", "Al 7.90 9.66 7.19", "Al 9.65 2.90 7.19", "Al 1.28 7.40 7.19"]}, "run_times": ["r²SCAN+rVV10 relaxation of the starting surface in our DFT code, with other functionals' single points (150 atoms): 1,498 s on 16 vCPUs (Intel Xeon).", "r²SCAN+rVV10 relaxations of a gas in our DFT code, with other functionals' single points, 3 runs (2 to 4 atoms): 55 to 800 s each on 8 vCPUs (AMD EPYC).", "relaxations with the treatment undone, on the learned potential PET-MAD-S (1.6): 73 s on 16 vCPUs (AMD EPYC 9755).", "HSE06 single points in our DFT code, from r²SCAN+rVV10's states (150 atoms): 586 s on 32 vCPUs (Intel Xeon).", "basin hopping on the learned potentials PET-MAD-XS and PET-MAD-S (1.6), 2 runs (160 atoms): 4,249 to 4,455 s each on 16 vCPUs (AMD EPYC, Intel Xeon).", "r²SCAN+rVV10 relaxations of a coverage's candidates in our DFT code, with other functionals' single points (160 atoms): 1,277 s on 16 vCPUs (AMD EPYC).", "relaxations with a learned potential, and not DFT (160 atoms): 1 s on one shared H100.", "r²SCAN+rVV10 relaxations of the surfaces that products leave behind, in our DFT code, with other functionals' single points (157 atoms): 868 s on 16 vCPUs (AMD EPYC).", "HSE06 single points in our DFT code, from r²SCAN+rVV10's states (160 atoms): 87 s on one H100."]}